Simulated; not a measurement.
{"formula": "YCrO4F", "space_group": "C2/m", "property": "surface energy and band edges", "of": {"face": "(1 1 0)", "termination": "half a plane of O, with half a plane of O at 0.26 Å and Cr at 1.00 Å beneath it as cut"}, "method": {"name": "r²SCAN on a slab, with HSE06 for the band edges that are marked so", "program": "dft", "known_error": "In our tests on ten faces, ionisation energies were on average 0.4 eV off in HSE06 and 0.8 in r²SCAN, and up to 1.1 and 1.7 too low (MgO), and seven faces' affinities 0.3 and 0.4 eV off on average, and up to 0.9 and 1.2; the surface energy is untested."}, "notes": ["The band edges are the crystal's own, and leave out the face's states in the gap.", "The cut isn't flat, but goes round some atoms.", "The cut breaks 10.6 Y–O (2.30 to 2.35 Å) bonds per nm², for the two new faces together.", "The slab is bare and stoichiometric. A learned potential (PET-OMat) chose its cut and starting positions, from which r²SCAN relaxed it, with its middle held. A reconstruction may have been missed.", "The remaining notes are on the crystal's structure and ground state.", "In a chromate or an alkali metal's vanadate, the gap in r²SCAN can be too wide, as four were by 15 to 23% in our tests."], "caution": "Some of these results are doubtful; see the notes after them.", "structure": {"cell": {"a": 9.204, "b": 7.156, "c": 6.625, "beta": 106.63}, "sites": [["Y", "4i", 0.2046, 0, 0.1053], ["Cr", "4i", 0.3499, 0, 0.7225], ["O", "4i", 0.2594, 0, 0.476], ["O", "4i", 0.4697, 0, 0.2462], ["O", "8j", 0.1983, 0.3185, 0.153], ["F", "4i", 0.0143, 0, 0.8197]], "relaxed_in": "r²SCAN", "starting_structure": "a calculated one from the Alexandria database", "slab": {"atoms": 42, "thickness_A": 16.7, "surface_cell": {"a": 5.83, "b": 6.62, "gamma": 103.1}}}, "values": {"surface_energy_J_per_m2": 0.68, "ionisation_energy_eV": 8.61, "electron_affinity_eV": 5.95, "ionisation_energy_hse06_eV": 9.38, "electron_affinity_hse06_eV": 5.59, "gap_at_face_eV": 2.21, "filled_surface_states_above_valence_top_eV": 0.46, "tensile_surface_stress_averaged_over_directions_N_per_m": 1.4, "outer_atoms_move_out_from_slab_middle_A": {"O": 0.08}}, "ground_state": {"method": "r²SCAN", "program": "dft", "energy_above_hull_meV_per_atom": 4, "magnetic_order": "none"}, "notes_on_the_results": {"notes": ["Those differ slightly, which adds to the error of any difference between the runs, and can by itself fail a check.", "Another cut of this face gives 0.62 J/m²."]}, "run_times": {"this_property": ["The learned potential PET-OMat, first guess at the structure, which DFT may not use (14 atoms): 13 s on 4 vCPUs (Intel Xeon).", "The learned potential PET-OMat, screening and relaxations of candidate slabs, 3 runs (at most 128 atoms): from 71 s (1 face) to 8.7 min (13 faces) on 16 vCPUs (AMD EPYC), summing to 12 min.", "r²SCAN relaxation in a fixed cell, 2 runs (9 k-points, cell with vacuum): 17 s (28 atoms, 5 steps) and 91 s (42 atoms, 6 steps) on 4 vCPUs.", "r²SCAN single point, 4 runs: from 6 s (14 atoms, 4×4×4 k-mesh) to 38 s (42 atoms, 16 k-points, cell with vacuum) on 4 vCPUs, summing to 73 s.", "r²SCAN single point with band energies, 4 runs (cell with vacuum): from 18 s (42 atoms, 16 k-points, bands at 24 k-points) to 35 s (70 atoms, 12 k-points, bands at 16 k-points) on 16 vCPUs (AMD EPYC), summing to 1.8 min.", "HSE06 single point with band energies (14 atoms, 48 k-points, bands at 4 k-points): 9 s on 16 vCPUs (AMD EPYC).", "r²SCAN single point with band energies, 2 runs (14 atoms, bands at 1 k-point): 5 s (48 k-points) and 6 s (45 k-points) on 4 vCPUs.", "HSE06 single point (28 atoms, 9 k-points, cell with vacuum): 4.1 min on 16 vCPUs (AMD EPYC).", "r²SCAN relaxation in a fixed cell, 6 runs (9 k-points, cell with vacuum): from 19 s (28 atoms, 6 steps) to 34 s (42 atoms, 6 steps) on 16 vCPUs, summing to 2.3 min.", "r²SCAN single point, 6 runs (cell with vacuum): from 14 s (42 atoms, 16 k-points) to 29 s (70 atoms, 12 k-points) on 16 vCPUs, summing to 1.9 min.", "r²SCAN single point, 5 runs: from 13 s (14 atoms, 72 k-points) to 35 s (42 atoms, 4 k-points, cell with vacuum) on 4 vCPUs (Intel Xeon), summing to 1.8 min.", "HSE06 single point, 3 runs (cell with vacuum): from 20 s to 28 s (both of those: 28 atoms, 6 k-points) on 16 vCPUs (AMD EPYC), summing to 68 s.", "Together these used 6.6 vCPU-hours.", "These runs were for 4 cuts of its faces together."]}}